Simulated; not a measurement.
{"property": "formation energy and charge levels of a defect in a 2D semiconductor or insulator", "host": "monolayer WSSe (Janus 2H)", "formula": "WSSe", "defect": "an interstitial of S inside the layer", "symbol": "S_i", "series": ["Interstitials in monolayer WSSe, with what is put in changing", "Monolayers with S as an interstitial, with the host changing"], "method": "Plane-wave PAW DFT in our DFT code, on a free-standing monolayer that repeats only in its plane, with no symmetry and no vibrations. r²SCAN+rVV10 made 90 rough relaxations in a cell of 48 sites at one k-point, from different sites, remade bonds, random moves and net spins, and from the lowest neutral shapes among 120 relaxations in the learned potential PET-MAD and in another. r²SCAN+rVV10 relaxed the lowest few at each charge in the main cell of 108 sites at Γ, and HSE06, which has no dispersion here, relaxed the lowest few of those, and each charge's shape at the next. r²SCAN+rVV10 also tried HSE06's lowest. rev-vdW-DF2 relaxed only r²SCAN+rVV10's lowest, or failing that HSE06's. Each of these three functionals has its own lattice, which is held. Forces were brought under 0.025 eV/Å. The charges from −2 to +2 were tried. The screened hybrid is a single point on HSE06's structure. It is r²SCAN with a share of exact exchange that follows the sheet's calculated screening, from 7% at short range to 100% at long range. Spin–orbit coupling is only in the values that name it, which are single points with any moment along the normal. Each listed charge's lowest state in the main cell was tested by our DFT code's search for lower electronic states. A charged cell is corrected to a lone defect by our own form of the dielectric-slab correction (after Komsa and others, Phys. Rev. X 4, 031044), with r²SCAN+rVV10's static polarisabilities and the far atoms' potentials.", "lab_check_and_known_error": "This kind missed its lab check for levels, sites and ionisation energies, and passed it for the type of doping. The levels were measured by tunnelling in Mo and W dichalcogenides on substrates, while these sheets are free, and are themselves uncertain by 0.1 to 0.35 eV. With spin–orbit shifts added, HSE06's one-electron levels missed 21 measured depths by 0.30 eV on average (14% of the gap, against a mark of 10%), mostly by being shallower, and ordered 87% of clearly different pairs rightly. Its charge transition levels missed 12 by 0.29 eV (15%), the screened hybrid's by 0.27 (14%), and both ordered only 55% rightly. HSE06 had the measured type of doping in 24 of 26 cases, and the site, shape or spin in 10 of 14, some of them measured on thicker crystals, and two hosts' ionisation energies missed by 3% on average. Before doubtful measurements were set aside those were 25 of 29, 10 of 15 and, for three hosts, 6%. No formation energy was checked against a measurement. In r²SCAN+rVV10, and mostly in Mo and W dichalcogenides, a cell about twice as large moved formation energies and levels by 0.02 eV on average (under 1% of the mean energy or gap), though a shallow carrier's can move by 0.2. In that functional VASP repeated 49 formation energies to 0.02 eV on average (0.7% of their mean size), and 99 levels to under 0.01 eV (0.3% of the gap). In 59 cases from across this kind, a search with three times the starts found an HSE06 state that was over 0.1 eV lower (4% of a typical gap) at 10 of 195 charges, by up to 0.85 eV, though at none in a Mo or W dichalcogenide.", "definitions": "A defect counts as named while its guests stay near their sites and no other atom leaves its own by most of a bond. Other defects of the same atoms, such as swaps, weren't searched in full. Charge transition levels are thermodynamic, between the lowest shapes and spins found at each charge, and include the weakly screened energy of charging a sheet in vacuum. Of the band gaps, only the screened hybrid's and G₀W₀'s have that energy too, so a level just beyond another method's edge (a negative depth) can be inside a free sheet's gap. The screened hybrid's depths can be a few tenths of an eV too large, as its gap is mostly wider than G₀W₀'s and lacks spin–orbit coupling. A substrate or a dielectric would narrow the gap, and make donors and acceptors shallower. A carrier spreads over the cell if its mean weight on the outer half of the atoms is over 60% of that on all. A charge that is only such a carrier isn't counted, and a method that doesn't hold a charge has no value for its levels. A defect that is positive at mid-gap acts as a donor, and one that is negative as an acceptor, while a neutral one may still be a deep trap. There two charges are given where a level lies within 0.1 eV, and a neutral defect's spread carrier counts as given up. The screening length is 2π times the in-plane polarisability. One-electron levels are Kohn–Sham eigenvalues above that method's valence band, aligned by the far atoms with no charge correction. They're among the ten bands on either side of the last filled one, less those that spread over the cell. Without spin or spin–orbit coupling each holds two electrons. HSE06's solid reservoirs have r²SCAN+rVV10's cells, which are scaled to its own minimum unless they hold layers, chains or molecules. In a limit that is rich in one of the host's elements, the monolayer sets the other's, and no further compound is considered. A method in which the monolayer is unstable against its elements has no such limits. Heights count from the bent sheet, and nearest atoms are in Å from the defect's middle, with z along the normal. Moments are Hirshfeld's. A small v is a vacancy.", "notes": ["In HSE06 and r²SCAN+rVV10 neutral S_i is metastable, since the same atoms are lower as another defect, which is described at the end. No barrier between them was calculated, and no other neutral value is of that form.", "In the screened hybrid the charge -1 is stable over less than 0.15 eV, which is within the method's error."], "host_values": {"vacuum": "Energies count from the mean of the two faces' vacuum levels. In HSE06 that of the S face, at positive z, lies 0.74 eV above the Se face's.", "lattice_constants_Å": {"HSE06": [3.222], "r²SCAN+rVV10": [3.234], "rev-vdW-DF2": [3.238]}, "bonds_in_HSE06_Å": {"W–S": [2.41], "W–Se": [2.52]}, "band_gap_eV": {"HSE06": 2.24, "screened hybrid": 2.76, "r²SCAN+rVV10": 1.85, "rev-vdW-DF2": 1.74, "r²SCAN+rVV10 with spin–orbit coupling": 1.58, "G₀W₀ from r²SCAN, on HSE06's structure": 2.54}, "valence_band_from_the_vacuum_eV": {"HSE06": -5.82, "screened hybrid": -6.12, "r²SCAN+rVV10": -5.67, "rev-vdW-DF2": -5.64, "r²SCAN+rVV10 with spin–orbit coupling": -5.43}, "static_screening_length_in_r²SCAN+rVV10_Å": 41.2, "formation_energy_eV_per_formula_unit": {"HSE06": -2.31, "r²SCAN+rVV10": -2.05, "rev-vdW-DF2": -1.95}}, "formation_energy_when_neutral_eV": {"caution": "Some of these results are doubtful; see the notes after them.", "from α-S": {"HSE06": 5.52, "r²SCAN+rVV10": 5.37, "rev-vdW-DF2": 5.01}, "notes_on_the_results": {"caution": ["At the charge 0 the same atoms were 4.8 eV lower as another defect, in HSE06, which isn't counted."]}}, "energy_released_as_the_free_neutral_atom_joins_the_sheet_eV": {"HSE06": -2.69, "r²SCAN+rVV10": -2.3, "rev-vdW-DF2": -1.86}, "charge_with_the_Fermi_level_at_mid_gap": {"HSE06": "0", "screened hybrid": "0", "r²SCAN+rVV10": "0", "rev-vdW-DF2": "0"}, "charges_stable_within_the_gap": {"HSE06": [1, 0], "screened hybrid": [1, 0, -1]}, "charge_transition_levels": [{"transition": "(+2/+1)", "caution": "Some of these results are doubtful; see the notes after them.", "from_the_vacuum_eV": {"HSE06": -6.23, "screened hybrid": -6.26, "r²SCAN+rVV10": -6.26, "rev-vdW-DF2": -6.27, "r²SCAN+rVV10 with spin–orbit coupling": -6.25}, "above_the_valence_band_eV": {"HSE06": -0.42, "screened hybrid": -0.15, "r²SCAN+rVV10": -0.59, "rev-vdW-DF2": -0.63, "r²SCAN+rVV10 with spin–orbit coupling": -0.83}, "below_the_conduction_band_eV": {"HSE06": 2.66, "screened hybrid": 2.91, "r²SCAN+rVV10": 2.45, "rev-vdW-DF2": 2.37, "r²SCAN+rVV10 with spin–orbit coupling": 2.4}, "notes_on_the_results": {"caution": ["At the charge +2 the same atoms were 2.1 eV lower as another defect, in r²SCAN+rVV10's rough search, which isn't counted. At the charge +1 the same atoms were 1.6 eV lower as another defect, in r²SCAN+rVV10's rough search, which isn't counted."]}}, {"transition": "(+1/0)", "caution": "Some of these results are doubtful; see the notes after them.", "from_the_vacuum_eV": {"HSE06": -5.42, "screened hybrid": -5.39, "r²SCAN+rVV10": -5.41, "rev-vdW-DF2": -5.53, "r²SCAN+rVV10 with spin–orbit coupling": -5.4}, "above_the_valence_band_eV": {"HSE06": 0.4, "screened hybrid": 0.73, "r²SCAN+rVV10": 0.26, "rev-vdW-DF2": 0.11, "r²SCAN+rVV10 with spin–orbit coupling": 0.03}, "below_the_conduction_band_eV": {"HSE06": 1.84, "screened hybrid": 2.04, "r²SCAN+rVV10": 1.59, "rev-vdW-DF2": 1.63, "r²SCAN+rVV10 with spin–orbit coupling": 1.55}, "notes_on_the_results": {"caution": ["At the charge +1 the same atoms were 1.6 eV lower as another defect, in r²SCAN+rVV10's rough search, which isn't counted. At the charge 0 the same atoms were 4.8 eV lower as another defect, in HSE06, which isn't counted."]}}, {"transition": "(0/-1)", "caution": "Some of these results are doubtful; see the notes after them.", "from_the_vacuum_eV": {"HSE06": -3.39, "screened hybrid": -3.43, "r²SCAN+rVV10": -3.5, "r²SCAN+rVV10 with spin–orbit coupling": -3.52}, "above_the_valence_band_eV": {"HSE06": 2.42, "screened hybrid": 2.68, "r²SCAN+rVV10": 2.16, "r²SCAN+rVV10 with spin–orbit coupling": 1.9}, "below_the_conduction_band_eV": {"HSE06": -0.18, "screened hybrid": 0.08, "r²SCAN+rVV10": -0.31, "r²SCAN+rVV10 with spin–orbit coupling": -0.32}, "notes_on_the_results": {"caution": ["At the charge 0 the same atoms were 4.8 eV lower as another defect, in HSE06, which isn't counted. At the charge -1 the same atoms were 5.0 eV lower as another defect, in r²SCAN+rVV10's rough search, which isn't counted."]}}, {"transition": "(-1/-2)", "caution": "Some of these results are doubtful; see the notes after them.", "from_the_vacuum_eV": {"HSE06": -3.26, "screened hybrid": -3.34, "r²SCAN+rVV10": -3.34, "r²SCAN+rVV10 with spin–orbit coupling": -3.32}, "above_the_valence_band_eV": {"HSE06": 2.56, "screened hybrid": 2.77, "r²SCAN+rVV10": 2.33, "r²SCAN+rVV10 with spin–orbit coupling": 2.11}, "below_the_conduction_band_eV": {"HSE06": -0.32, "screened hybrid": -0.01, "r²SCAN+rVV10": -0.48, "r²SCAN+rVV10 with spin–orbit coupling": -0.53}, "notes_on_the_results": {"caution": ["At the charge -1 the same atoms were 5.0 eV lower as another defect, in r²SCAN+rVV10's rough search, which isn't counted. At the charge -2 the same atoms were 3.8 eV lower as another defect, in r²SCAN+rVV10's rough search, which isn't counted."]}}], "agreement_of_the_methods": "HSE06, r²SCAN+rVV10 and rev-vdW-DF2 agree on the sign of the formation energy from the elements, and span 0.51 eV, or 9% of the largest. HSE06, screened hybrid, r²SCAN+rVV10 and rev-vdW-DF2 agree on its charge at mid-gap. From the vacuum, the 4 functionals' (+2/+1) levels span 0.04 eV, or 2% of HSE06's gap. From the vacuum, the 4 functionals' (+1/0) levels span 0.14 eV, or 6% of HSE06's gap. From the vacuum, the 3 functionals' (0/-1) levels span 0.11 eV, or 5% of HSE06's gap. From the vacuum, the 3 functionals' (-1/-2) levels span 0.08 eV, or 4% of HSE06's gap.", "states": [{"charge": 2, "method": "HSE06", "net_spin_μB": 0, "structure": "One S lies 0.18 Å from the sheet's middle plane, in a hollow, with 3 W at 2.20 Å, 3 S at 2.48 Å and 3 Se at 2.61 Å.", "Bader_charges_e": ["S -0.46"], "one_electron_levels_in_the_gap_eV": {"HSE06": ["1.15: empty, 62% on S, 25% on Se, 13% on W", "1.99: empty, 56% on W, 24% on Se, 20% on S", "2.06 (×2): empty, 65% on W, 20% on Se, 15% on S", "2.23: empty, 50% on W, 30% on Se, 19% on S"], "r²SCAN+rVV10 with spin–orbit coupling": ["0.51 (×2): empty", "1.33 (×2): empty", "1.37 (×2): empty", "1.41 (×2): empty", "1.50 (×2): empty"]}, "charge_correction_eV": 3.09, "nearest_atoms": ["S 0.00 0.00 0.24", "W 0.00 2.20 0.17", "W 1.90 -1.10 0.17", "W -1.90 -1.10 0.17", "S 0.00 -2.00 1.71", "S -1.73 1.00 1.71", "S 1.74 1.00 1.71", "Se 1.68 0.97 -1.51", "Se 0.00 -1.94 -1.51", "Se -1.68 0.97 -1.51", "W 3.30 1.91 0.14", "W -3.30 1.91 0.14", "W 0.00 -3.81 0.14"]}, {"charge": 1, "method": "HSE06", "net_spin_μB": 1, "structure": "One S lies 0.64 Å from the sheet's middle plane, in a hollow, with 3 W at 2.23 Å and 3 S at 2.42 Å. The sheet bends by 0.2 Å across the cell.", "largest_moments_μB": ["S 0.32", "S 0.14", "S 0.14", "S 0.14"], "Bader_charges_e": ["S -0.54"], "one_electron_levels_in_the_gap_eV": {"HSE06": ["0.15: up, filled, 63% on S, 26% on W, 11% on Se", "2.18: up, empty, 57% on W, 24% on Se, 19% on S", "1.41: down, empty, 66% on S, 20% on W, 14% on Se", "2.19: down, empty, 56% on W, 24% on Se, 20% on S"], "r²SCAN+rVV10 with spin–orbit coupling": ["0.02: filled", "0.80: empty", "1.50 (×2): empty"]}, "charge_correction_eV": 0.78, "nearest_atoms": ["S 0.00 0.00 0.82", "W 0.00 2.18 0.34", "W 1.89 -1.09 0.34", "W -1.89 -1.09 0.34", "S 1.89 1.09 1.88", "S 0.00 -2.18 1.88", "S -1.89 1.09 1.88", "Se 1.62 0.94 -1.31", "Se 0.00 -1.87 -1.31", "Se -1.62 0.94 -1.31", "W 3.33 1.92 0.21", "W -3.33 1.92 0.21", "W 0.00 -3.84 0.21"]}, {"charge": 0, "method": "HSE06", "net_spin_μB": 0, "structure": "One S lies 1.06 Å from the sheet's middle plane, in a hollow, with 3 W at 2.29 Å and 3 S at 2.39 Å. The sheet bends by 0.3 Å across the cell.", "Bader_charges_e": ["S -0.59"], "one_electron_levels_in_the_gap_eV": {"HSE06": ["0.25: filled, 55% on S, 36% on W, 9% on Se"], "r²SCAN+rVV10 with spin–orbit coupling": ["0.11 (×2): filled"]}, "nearest_atoms": ["S 0.00 0.00 1.34", "W 0.00 2.14 0.52", "W 1.85 -1.07 0.52", "W -1.85 -1.07 0.52", "S 2.00 1.16 1.96", "S 0.00 -2.31 1.96", "S -2.00 1.16 1.96", "Se 1.58 0.91 -1.15", "Se 0.00 -1.83 -1.15", "Se -1.58 0.91 -1.15"], "next_states_found": [{"higher_by_eV": {"HSE06": 1.16}, "net_spin_μB": 0, "structure": "One S lies 0.84 Å from the sheet's middle plane, in a hollow, with 3 W at 2.26 and 2.31 (×2) Å and 3 Se at 2.43, 2.45 and 2.52 Å. Of the host's atoms, these have drawn apart: Se–W from 2.52 to 3.61 Å (×2). The sheet bends by 0.2 Å across the cell."}]}, {"charge": -1, "method": "HSE06", "net_spin_μB": 1, "structure": "One S lies 1.08 Å from the sheet's middle plane, in a hollow, with 3 W at 2.30 Å and 3 S at 2.39 (×2) and 2.41 Å. The sheet bends by 0.3 Å across the cell.", "largest_moments_μB": ["W 0.49", "W 0.16"], "Bader_charges_e": ["S -0.59"], "one_electron_levels_in_the_gap_eV": {"HSE06": ["0.30: up, filled, 53% on S, 38% on W, 9% on Se", "1.59: up, filled, 65% on W, 18% on Se, 17% on S", "0.00: down, filled, 47% on W, 34% on S, 19% on Se", "0.38: down, filled, 46% on S, 44% on W, 10% on Se"], "r²SCAN+rVV10 with spin–orbit coupling": ["0.12: filled", "0.15: filled", "1.42: filled"]}, "charge_correction_eV": 0.74, "nearest_atoms": ["S 0.00 0.00 1.35", "W 1.88 -1.00 0.52", "W -1.87 -1.06 0.53", "W -0.02 2.15 0.54", "S -0.06 -2.32 1.93", "S 1.98 1.20 1.96", "S -2.01 1.18 1.96", "Se 0.00 -1.84 -1.11", "Se -1.60 0.93 -1.13", "Se 1.56 0.94 -1.15"], "next_states_found": [{"higher_by_eV": {"HSE06": 0.15}, "net_spin_μB": 1, "structure": "One S lies 1.06 Å from the sheet's middle plane, in a hollow, with 3 W at 2.31 and 2.35 (×2) Å and 3 Se at 2.48 and 2.50 (×2) Å. Of the host's atoms, these have drawn apart: Se–W from 2.52 to 3.69 Å (×2). The sheet bends by 0.2 Å across the cell."}]}, {"charge": -2, "method": "HSE06", "net_spin_μB": 0, "structure": "One S lies 1.20 Å from the sheet's middle plane, in a hollow, with 3 W at 2.35 and 2.39 (×2) Å and 3 Se at 2.43 and 2.58 (×2) Å. Of the host's atoms, these have drawn apart: Se–W from 2.52 to 3.77 Å (×2). The sheet bends by 0.3 Å across the cell.", "Bader_charges_e": ["S -0.65"], "one_electron_levels_in_the_gap_eV": {"HSE06": ["0.07: filled, 54% on W, 29% on S, 17% on Se", "0.28: filled, 62% on W, 19% on S, 19% on Se", "0.59: filled, 57% on W, 23% on S, 20% on Se", "0.90: filled, 44% on Se, 36% on W, 21% on S", "1.05: filled, 49% on Se, 30% on W, 21% on S"], "r²SCAN+rVV10 with spin–orbit coupling": ["0.12 (×2): filled", "0.42 (×2): filled", "0.68 (×2): filled", "0.82 (×2): filled"]}, "charge_correction_eV": 3.12, "nearest_atoms": ["S 0.00 0.00 -1.36", "W -1.90 -1.10 -0.52", "W 1.81 -0.62 0.07", "W 0.37 1.88 0.07", "Se 2.09 1.21 -1.65", "Se -2.27 0.72 -2.35", "Se -0.51 -2.33 -2.35", "S -1.58 0.79 1.08", "S -0.11 -1.76 1.08", "Se 0.10 3.68 -1.65", "Se 3.23 -1.75 -1.65", "S 1.81 1.05 1.74"], "next_states_found": [{"higher_by_eV": {"HSE06": 0.6}, "net_spin_μB": 0, "structure": "One S lies 1.08 Å from the sheet's middle plane, in a hollow, with 3 W at 2.29 (×2) and 2.31 Å and 3 S at 2.40 (×2) and 2.42 Å. Of the host's atoms, these have drawn together: W–W from 3.22 to 2.85 Å. The sheet bends by 0.3 Å across the cell."}]}], "lowest_neutral_shapes_of_the_search": [{"method": "r²SCAN+rVV10, roughly, in the small cell", "above_the_lowest_eV": 0.0, "net_spin_μB": 0, "structure": "One S lies 1.04 Å from the sheet's middle plane, in a hollow, with 3 W at 2.29 Å and 3 S at 2.38 Å."}, {"method": "r²SCAN+rVV10, roughly, in the small cell", "above_the_lowest_eV": 0.88, "net_spin_μB": 0, "structure": "One S lies 0.81 Å from the sheet's middle plane, in a hollow, with 3 W at 2.26 and 2.30 (×2) Å and 3 Se at 2.45 and 2.49 (×2) Å. Of the host's atoms, these have drawn apart: Se–W from 2.52 to 3.59 Å and Se–W from 2.52 to 3.60 Å. The sheet bends by 0.2 Å across the cell."}, {"method": "r²SCAN+rVV10, roughly, in the small cell", "above_the_lowest_eV": 0.92, "net_spin_μB": 0, "structure": "One W lies 0.05 Å along the normal and 1.35 Å sideways from a site of W, with 4 S at 2.41 (×2), 2.42 and 2.63 Å, 3 Se at 2.51 (×2) and 2.75 Å and 4 W at 2.52 (×2), 3.61 and 3.63 Å. From it, that site's other neighbours are 1 S at 3.98 Å and 1 Se at 4.11 Å. One S lies 0.17 Å along the normal and 1.05 Å sideways from a site of W, with 1 S at 2.09 Å, 3 W at 2.34, 2.36 and 2.40 Å and 1 Se at 2.52 Å."}, {"method": "r²SCAN+rVV10, roughly, in the small cell", "above_the_lowest_eV": 1.05, "net_spin_μB": 0, "structure": "One S lies 0.72 Å from the sheet's middle plane, in a hollow, with 3 W at 2.27 Å and 3 Se at 2.44 Å."}], "the_same_neutral_atoms_as_another_defect": {"lower_by_eV": {"HSE06": 4.76, "r²SCAN+rVV10": 4.71}, "method": "HSE06", "net_spin_μB": 0, "structure": "One Se lies 1.89 Å outwards from a site of Se, with 1 S at 2.12 Å. From it, that site's other neighbours are 3 W at 4.06 Å. One S lies 0.23 Å inwards from a site of Se, with 1 Se at 2.12 Å and 3 W at 2.39 Å."}, "run_times": ["r²SCAN+rVV10 single point in our DFT code (48 atoms): 16 s on 4 vCPUs (AMD EPYC).", "r²SCAN+rVV10 rough relaxations of the search, up to eight in turn, in our DFT code, 16 runs (49 atoms): 28 to 1,546 s each on 4 vCPUs (AMD EPYC, Intel Xeon).", "relaxations with a learned potential, and not DFT (49 atoms): 10 s on one shared H100.", "relaxations with the learned potential PET-MAD, and not DFT (49 atoms): 178 s on 16 vCPUs (AMD EPYC).", "r²SCAN+rVV10 single point in our DFT code, 7 runs (108 to 109 atoms): 27 to 74 s each on 16 vCPUs (AMD EPYC).", "r²SCAN+rVV10 relaxation in our DFT code, 10 runs (109 atoms): 38 to 124 s each on 16 vCPUs (AMD EPYC, Intel Xeon).", "HSE06 single point in our DFT code (108 atoms): 14 s on one H200.", "HSE06 relaxation in our DFT code, 5 runs (109 atoms): 116 to 290 s each on 16 vCPUs (AMD EPYC).", "HSE06 relaxation in our DFT code, 8 runs (109 atoms): 15 to 32 s each on one H200.", "r²SCAN+rVV10 search for a lower electronic state in our DFT code, 7 runs (109 atoms): 114 to 260 s each on 16 vCPUs (AMD EPYC).", "HSE06 search for a lower electronic state in our DFT code, 2 runs (109 atoms): 45 to 70 s each on one H100.", "HSE06 relaxation in our DFT code (109 atoms): 18 s on one H100.", "HSE06 search for a lower electronic state in our DFT code, 4 runs (109 atoms): 27 to 62 s each on one H200.", "screened hybrid single point in our DFT code (108 atoms): 34 s on one H200.", "screened hybrid single point with a search for a lower electronic state in our DFT code, 4 runs (109 atoms): 39 to 84 s each on one H200.", "rev-vdW-DF2 single point in our DFT code (108 atoms): 26 s on 16 vCPUs (AMD EPYC).", "rev-vdW-DF2 relaxation with a search for a lower electronic state in our DFT code, 5 runs (109 atoms): 50 to 181 s each on 16 vCPUs (AMD EPYC, Intel Xeon).", "r²SCAN+rVV10 spin–orbit single point in our DFT code (108 atoms): 15 s on one H200.", "r²SCAN+rVV10 spin–orbit single point with a search for a lower electronic state in our DFT code, 4 runs (109 atoms): 17 to 36 s each on one H200.", "screened hybrid single point with a search for a lower electronic state in our DFT code (109 atoms): 41 s on one H100.", "r²SCAN+rVV10 spin–orbit single point with a search for a lower electronic state in our DFT code (109 atoms): 20 s on one H100."]}